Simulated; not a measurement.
{"material": "amorphous SiO₂/largely crystalline HfO₂ with an oxide layer of 75% Na and 25% Sn", "family": "dipole layers between amorphous silica and largely crystalline hafnia", "design": {"dopant": "Sn", "codopant": "Na", "share": 75}, "added_cations_1e14_per_cm2": {"Na": 5.44, "Sn": 1.81}, "method": "Learned potentials made this structure. NEP89 quenched the two films, and PET-MAD relaxed them, and then, with every mass set to 25 u, melted the middle of the stack at 5000 K, held it at 3200 K for 4.5 ps, cooled it to 1400 K in 9 ps and then to 100 K, and relaxed it. r²SCAN at 500 eV (PAW, Γ point, dipole correction) then relaxed it for up to 12 steps, towards 0.12 eV/Å. Atoms tagged 0 stayed where the potentials put them, and those tagged 2 moved as one body. The undoped stacks' and crystalline oxides' values were calculated beforehand in the DFT code, with the same PAW files. A threshold shift is the vacuum step of a blank, which is the same stack with a layer of HfO₂, less this stack's.", "check_against_measurements": "This method missed its check: for six elements, differences between mean shifts were 0.32 V off, where 0.25 was allowed and predicting no change gives 0.44. That supports a large change's direction, and not its size. The other quantities are unchecked. No measured shift was compared for Na. No measured shift was compared for Sn.", "limits": "There is no silicon channel, gate metal or fixed charge, and the layer was put at the interface by hand. The potentials have no explicit long-range electrostatics. PET-MAD's energies favour large dipoles more than r²SCAN's do, so it probably exaggerates differences between layers. The slab's free faces can set its gap. The melt's height is fixed by an assumed volume for each oxide, which the added thickness mostly repeats.", "note": "This is one small glass. Its step scatters from glass to glass by 0.6 to 1.2 V, depending on the layer, so only the mean of many is a prediction. A state's shares are as the DFT code divides it among the atoms, and another division would give other shares.", "zero_of_the_shifts": "The blank only adds HfO₂ to HfO₂, which should shift nothing, yet its vacuum step lies 0.26 ± 0.05 V from that of the stack with no layer, for an unknown cause. So the zero of these shifts is unsure by about that much, and those from the blank were mostly more negative than the measured ones.", "threshold_shift_of_all_cells_V": {"mean": -1.238, "standard_error": 0.077, "cells": 121, "mean_from_the_stack_with_no_layer": -0.966}, "r2SCAN": {"vacuum_step_hafnia_less_silica_eV": 1.576, "slab_gap_eV": 2.125, "highest_filled_state_shares": {"O": 0.95, "Si": 0.0, "Hf": 0.05, "Sn": 0.0, "Na": 0.0}, "lowest_empty_state_shares": {"O": 0.56, "Si": 0.07, "Hf": 0.01, "Sn": 0.33, "Na": 0.03}, "threshold_shift_V": -2.583, "largest_force_left_eV_per_angstrom": 0.56, "dopants": {"Na": {"effective_coordination_number": 3.73, "oxygen_bond_angstrom": 2.353, "share_of_its_oxygens_on_Si": 0.55, "share_of_its_oxygens_on_Hf": 0.5}, "Sn": {"effective_coordination_number": 3.84, "oxygen_bond_angstrom": 1.982, "share_of_its_oxygens_on_Si": 0.62, "share_of_its_oxygens_on_Hf": 0.38}}, "Si_O_Si_bridges": 43, "oxygens_on_one_Si": 10, "O_O_bonds": 0}, "structure_from_the_learned_potentials": {"cell_angstrom": [10.5, 10.5, 28.0], "elements": "O Si O Si O O O O O O Si O Si O O O O Si O Si O O O Si O O Si O O O O Si Si Si O O Si O Si O O O O O O O Si Si Si O Si O Si Si O Si O O O O Si O Si Si O O O O O O Si O O Hf O O Hf Hf Hf Hf O Hf O O Hf O Hf Hf Hf Hf O Hf O O O Hf O O Hf Hf O O O O O O O O O O O Hf Hf O O O O O Hf O Hf Hf O Hf Hf O O O Hf O O O O O O O Hf O O O O O O O O Sn O Na Na Na Sn O Na Na Na O O O O", "tags": "011100111010010010100100011001100000111000110001110100000111101111111011211212222112122221111221122112222122121211212221211211122221121111121211111111111111111", "positions_angstrom": [[3.092, 1.121, 7.393], [8.56, 9.625, 10.017], [5.3, 5.932, 9.633], [4.542, 8.442, 12.453], [2.183, 6.984, 5.602], [3.866, 6.94, 7.642], [1.245, 2.04, 9.539], [9.618, 8.631, 9.177], [2.103, 0.621, 11.623], [9.058, 6.115, 8.311], [2.228, 9.651, 10.838], [5.565, 9.463, 7.234], [1.804, 0.98, 8.358], [10.462, 6.352, 10.41], [3.583, 2.873, 5.579], [0.832, 9.074, 6.24], [8.779, 0.729, 9.738], [8.568, 6.41, 6.801], [2.307, 10.191, 9.244], [7.041, 9.083, 7.796], [3.903, 4.361, 7.876], [10.495, 7.04, 13.349], [1.005, 6.893, 7.913], [4.42, 4.039, 6.362], [9.868, 6.897, 5.911], [5.559, 7.232, 11.958], [7.969, 3.106, 15.576], [9.535, 0.22, 5.232], [8.294, 2.97, 7.861], [0.013, 2.1, 12.204], [3.807, 9.163, 11.184], [8.001, 0.454, 5.765], [0.483, 0.132, 5.967], [3.167, 1.306, 5.788], [6.786, 10.088, 5.027], [8.024, 4.979, 6.178], [2.755, 4.818, 11.336], [6.922, 5.03, 11.56], [8.225, 4.065, 11.621], [7.524, 7.674, 7.042], [7.779, 2.079, 5.586], [0.487, 0.898, 7.414], [7.08, 9.145, 9.388], [9.478, 4.937, 12.193], [7.997, 10.326, 7.294], [5.934, 3.531, 6.568], [3.774, 6.914, 5.998], [7.883, 2.128, 9.313], [1.344, 1.983, 11.237], [8.435, 9.149, 11.538], [7.532, 3.424, 6.51], [4.274, 4.963, 11.887], [3.947, 5.738, 8.749], [5.308, 9.598, 5.638], [4.627, 8.132, 5.286], [0.841, 7.464, 6.389], [4.285, 0.281, 5.22], [6.364, 1.854, 9.449], [3.568, 7.808, 13.606], [1.725, 5.309, 15.325], [9.22, 1.983, 13.255], [4.343, 5.45, 5.534], [10.225, 7.121, 9.025], [5.539, 5.775, 11.237], [8.594, 3.368, 10.206], [1.693, 5.655, 12.241], [2.28, 3.29, 11.459], [2.748, 5.478, 9.836], [8.846, 0.443, 13.592], [1.712, 0.873, 5.155], [0.108, 6.123, 12.02], [7.962, 2.788, 12.58], [3.814, 3.171, 20.966], [6.763, 8.401, 17.644], [2.71, 4.941, 19.219], [9.014, 8.417, 22.921], [1.456, 8.444, 17.554], [10.311, 3.166, 22.549], [2.4, 8.419, 21.448], [5.063, 3.167, 22.55], [6.535, 10.167, 21.159], [6.679, 1.302, 17.533], [8.058, 10.084, 17.315], [9.063, 6.666, 20.963], [9.37, 10.21, 18.857], [9.014, 1.419, 22.921], [10.311, 6.666, 22.549], [10.312, 10.166, 22.55], [7.648, 1.417, 21.445], [1.537, 4.955, 17.406], [2.696, 8.462, 19.289], [4.174, 3.195, 18.829], [5.72, 3.187, 17.442], [9.063, 10.165, 20.964], [3.765, 8.42, 22.924], [6.734, 4.97, 17.606], [0.01, 1.456, 19.196], [3.765, 4.923, 22.925], [2.399, 4.92, 21.449], [4.098, 6.678, 18.818], [0.262, 6.699, 17.225], [0.955, 4.917, 22.971], [3.765, 1.42, 22.923], [9.014, 4.918, 22.922], [1.286, 6.669, 21.16], [2.797, 6.78, 17.332], [9.065, 3.167, 20.963], [6.208, 8.416, 22.969], [8.282, 3.178, 17.218], [6.536, 3.166, 21.16], [5.55, 9.545, 13.127], [5.062, 10.166, 22.55], [1.5, 1.471, 17.769], [7.926, 8.428, 19.315], [6.207, 1.416, 22.972], [7.713, 8.266, 14.784], [1.285, 3.167, 21.162], [1.286, 10.169, 21.161], [7.649, 4.917, 21.445], [7.938, 1.42, 19.222], [2.398, 1.418, 21.449], [9.429, 6.677, 18.833], [10.466, 8.451, 19.031], [7.648, 8.417, 21.446], [4.113, 10.135, 18.833], [5.243, 4.999, 19.053], [5.191, 1.348, 19.008], [3.814, 10.168, 20.965], [5.062, 6.666, 22.549], [6.535, 6.666, 21.158], [3.814, 6.67, 20.965], [7.963, 4.876, 19.257], [0.294, 10.306, 17.317], [0.956, 8.417, 22.973], [7.324, 4.604, 15.446], [2.7, 1.413, 19.362], [9.476, 3.209, 18.861], [1.5, 8.583, 15.473], [0.027, 4.949, 19.005], [0.956, 1.416, 22.973], [8.065, 6.716, 17.348], [6.207, 4.916, 22.971], [5.262, 8.396, 19.042], [2.798, 10.265, 17.315], [0.398, 3.15, 17.309], [1.795, 7.004, 14.366], [7.039, 1.784, 15.548], [9.125, 6.4, 15.28], [4.914, 0.216, 9.437], [5.982, 6.428, 14.746], [7.554, 9.438, 13.272], [5.53, 10.076, 17.158], [9.622, 9.822, 15.5], [10.253, 3.986, 8.77], [3.843, 9.735, 15.352], [1.198, 8.554, 11.177], [5.584, 6.678, 17.129], [2.866, 3.102, 17.326], [9.343, 2.79, 14.681]]}, "structure_after_r2SCAN": {"cell_angstrom": [10.5, 10.5, 28.0], "elements": "O Si O Si O O O O O O Si O Si O O O O Si O Si O O O Si O O Si O O O O Si Si Si O O Si O Si O O O O O O O Si Si Si O Si O Si Si O Si O O O O Si O Si Si O O O O O O Si O O Hf O O Hf Hf Hf Hf O Hf O O Hf O Hf Hf Hf Hf O Hf O O O Hf O O Hf Hf O O O O O O O O O O O Hf Hf O O O O O Hf O Hf Hf O Hf Hf O O O Hf O O O O O O O Hf O O O O O O O O Sn O Na Na Na Sn O Na Na Na O O O O", "tags": "011100111010010010100100011001100000111000110001110100000111101111111011211212222112122221111221122112222122121211212221211211122221121111121211111111111111111", "positions_angstrom": [[3.092, 1.121, 7.393], [8.662, 9.745, 9.954], [5.336, 5.967, 9.537], [5.021, 8.788, 12.19], [2.183, 6.984, 5.602], [3.866, 6.94, 7.642], [1.484, 2.172, 9.453], [9.702, 8.714, 9.111], [2.287, 0.697, 11.565], [9.058, 6.115, 8.311], [2.512, 9.711, 10.86], [5.565, 9.463, 7.234], [1.804, 0.98, 8.358], [10.625, 6.593, 10.399], [3.583, 2.873, 5.579], [0.832, 9.074, 6.24], [8.865, 0.856, 9.68], [8.568, 6.41, 6.801], [2.141, 10.141, 9.257], [7.041, 9.083, 7.796], [3.903, 4.361, 7.876], [10.812, 7.214, 13.22], [1.005, 6.893, 7.913], [4.42, 4.039, 6.362], [9.868, 6.897, 5.911], [5.922, 7.526, 11.615], [8.547, 3.773, 15.122], [9.535, 0.22, 5.232], [8.294, 2.97, 7.861], [0.383, 2.51, 11.917], [4.167, 9.474, 10.952], [8.001, 0.454, 5.765], [0.483, 0.132, 5.967], [3.167, 1.306, 5.788], [6.786, 10.088, 5.027], [8.024, 4.979, 6.178], [2.914, 4.862, 11.346], [6.904, 5.078, 11.435], [8.289, 4.281, 11.514], [7.524, 7.674, 7.042], [7.779, 2.079, 5.586], [0.487, 0.898, 7.414], [7.169, 9.22, 9.385], [9.401, 5.28, 12.114], [7.997, 10.326, 7.294], [5.934, 3.531, 6.568], [3.774, 6.914, 5.998], [7.988, 2.288, 9.366], [1.738, 2.137, 11.123], [8.684, 9.342, 11.497], [7.532, 3.424, 6.51], [4.334, 5.415, 11.937], [3.947, 5.738, 8.749], [5.308, 9.598, 5.638], [4.627, 8.132, 5.286], [0.841, 7.464, 6.389], [4.285, 0.281, 5.22], [6.483, 2.083, 9.625], [4.183, 8.2, 13.436], [2.691, 5.936, 14.81], [9.648, 2.385, 13.015], [4.343, 5.45, 5.534], [10.218, 7.162, 8.984], [5.641, 6.001, 11.138], [8.75, 3.598, 10.106], [1.584, 5.29, 12.109], [2.918, 3.236, 11.318], [2.778, 5.494, 9.83], [9.427, 0.815, 13.338], [1.712, 0.873, 5.155], [0.246, 6.193, 11.993], [8.223, 2.931, 12.404], [4.7, 3.89, 20.417], [7.594, 9.079, 16.999], [3.555, 5.664, 18.64], [9.9, 9.136, 22.372], [2.272, 9.161, 17.053], [11.197, 3.885, 22.0], [3.286, 9.138, 20.899], [5.949, 3.886, 22.002], [7.421, 10.886, 20.61], [7.47, 1.957, 17.061], [8.879, 10.809, 16.762], [9.95, 7.385, 20.414], [10.182, 10.915, 18.314], [9.9, 2.138, 22.372], [11.197, 7.385, 22.0], [11.198, 10.885, 22.001], [8.534, 2.136, 20.896], [2.355, 5.608, 16.89], [3.551, 9.17, 18.748], [4.986, 3.886, 18.309], [6.495, 3.865, 16.955], [9.949, 10.884, 20.415], [4.651, 9.138, 22.375], [7.525, 5.649, 17.17], [0.854, 2.18, 18.663], [4.651, 5.642, 22.376], [3.285, 5.639, 20.9], [4.937, 7.393, 18.271], [1.074, 7.415, 16.598], [1.841, 5.636, 22.422], [4.651, 2.139, 22.374], [9.901, 5.637, 22.373], [2.172, 7.388, 20.611], [3.621, 7.553, 16.746], [9.951, 3.886, 20.414], [7.094, 9.135, 22.42], [9.023, 3.916, 16.7], [7.422, 3.885, 20.611], [6.012, 9.992, 12.712], [5.948, 10.885, 22.001], [2.311, 2.178, 17.239], [8.797, 9.147, 18.714], [7.093, 2.135, 22.423], [7.979, 8.9, 14.769], [2.172, 3.886, 20.613], [2.172, 10.888, 20.612], [8.535, 5.636, 20.896], [8.802, 2.136, 18.68], [3.284, 2.137, 20.9], [10.257, 7.384, 18.277], [11.33, 9.142, 18.491], [8.534, 9.136, 20.897], [4.949, 10.811, 18.286], [6.075, 5.686, 18.6], [6.027, 2.022, 18.52], [4.7, 10.887, 20.416], [5.948, 7.385, 22.0], [7.421, 7.385, 20.61], [4.7, 7.389, 20.416], [8.836, 5.563, 18.749], [1.108, 11.027, 16.812], [1.843, 9.136, 22.424], [7.84, 5.22, 14.919], [3.555, 2.142, 18.796], [10.293, 3.916, 18.309], [2.062, 9.369, 14.888], [0.876, 5.664, 18.429], [1.843, 2.135, 22.424], [8.847, 7.338, 16.866], [7.093, 5.635, 22.422], [6.111, 9.098, 18.456], [3.596, 10.936, 16.772], [1.19, 3.848, 16.74], [2.199, 7.645, 14.043], [7.678, 2.415, 15.072], [9.226, 6.974, 14.73], [5.165, 0.466, 9.598], [5.32, 6.43, 14.609], [7.936, 9.993, 13.222], [6.317, 10.778, 16.607], [10.617, 10.449, 15.009], [10.531, 4.05, 8.815], [4.614, 10.307, 14.878], [1.854, 8.485, 11.588], [6.342, 7.303, 16.651], [3.67, 3.832, 16.776], [9.921, 3.387, 14.248]]}, "run_times": ["melt and quench of 2 cells with the learned potential PET-MAD, 64 runs (159 atoms): 3,221 to 5,228 s each on 4 vCPUs (AMD EPYC, Intel Xeon).", "r²SCAN relaxation, 124 runs (159 atoms): 97 to 925 s each on 16 vCPUs (AMD EPYC, Intel Xeon).", "HSE06 single point, 4 runs (159 atoms): 355 to 766 s each on 16 vCPUs (AMD EPYC, Intel Xeon)."]}